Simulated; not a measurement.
{"formula": "Cu4MnS4", "space_group": "I-42m", "property": "magnetic moments under pressure", "method": {"name": "r²SCAN, from cells of slightly less and more volume with the shape and atoms relaxed, at 0 K", "program": "dft", "known_error": "In our tests of r²SCAN on three strongly magnetic metals, the net moment's fall with pressure was within 12% of the measured one in two of them, but three times too small in YFe₂, and in 29 crystals whose d ln m/d ln V was 1 or more, another meta-GGA found no magnetic order in half, and typically differed by a factor of two in the rest."}, "notes": ["The remaining notes are on the crystal's structure and ground state.", "r²SCAN can give a metal moments that are too large, or that the real one lacks, and can choose the wrong order."], "caution": "The crystal's structure or ground state is in some doubt; see the notes after the results.", "values": {"log_moment_slope_with_log_volume": 0.76, "hydrostatic_bulk_modulus_GPa": 81.8}, "structure": {"cell": {"a": 5.347, "c": 10.594}, "sites": [["Cu", "4c", 0, 0.5, 0], ["Cu", "4e", 0, 0, 0.2545], ["Mn", "2a", 0, 0, 0], ["S", "8i", 0.2481, 0.2481, 0.126]], "relaxed_in": "r²SCAN", "starting_structure": "a calculated one, made by putting other elements into a structure from the Materials Project or the Crystallography Open Database and relaxing it with the learned potential PET-OMat"}, "ground_state": {"method": "r²SCAN", "program": "dft", "energy_above_hull_meV_per_atom": 16, "magnetic_order": "ferromagnetic"}, "notes_on_the_results": {"notes": ["With 2% less and more volume (steps of 0.02 in ln V), and the shape and atoms relaxed, in the same magnetic order, the pressure changes by +1.72 and −1.55 GPa, which is a bulk modulus of 81.8 GPa. Each 1% of volume changes a by 0.33% and c by 0.34%.", "The integral of the spin density's size, which is 0.53 μB per atom, changes by −1.55% when squeezed and by +1.50% when stretched, so d ln m/d ln V is 0.76. The net moment doesn't change.", "The remaining notes are on the crystal's structure and ground state.", "The Mn ions lie on a symmetry axis and, by a rough count from the net moment, may have their d level partly filled. Uniform strains that split it led to no clearly lower state, but no run started from a Jahn–Teller distortion that alternates from ion to ion. So r²SCAN could have missed a gap that needs such a distortion, or an order of the orbitals or charges."]}, "run_times": {"this_property": ["r²SCAN relaxation in a fixed cell, 5 runs (9 atoms, 600 k-points, spin-polarised): from 14 s (2 steps) to 44 s (4 steps) on 16 vCPUs (AMD EPYC), summing to 2.5 min."]}}